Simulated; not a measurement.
{"formula": "Sr2Mo3As3", "space_group": "P-6m2", "property": "optical response and colour of a metal", "method": {"name": "r²SCAN", "program": "dft", "known_error": "In our tests on 21 metals, its reflectance near 633 nm missed the measured one by 4 percentage points in the median, but by 19 to 28 in copper, TiN and AuAl₂, and in an earlier test by 38 in VN."}, "notes": ["The spectrum is that of independent particles, without local fields or spin–orbit coupling. The free electrons' damping isn't calculated, but taken as 0.1 eV. The transitions between bands are smeared by 0.1 eV, and their lifetimes, which would smooth peaks and dips, are left out.", "A reflectance is a flat surface's at normal incidence, and the colour is that of its mirror reflection in daylight. They and ε are means over polarisations. The film is free-standing and has that mean ε, and the sunlight is AM1.5G. The sphere is far smaller than the wavelength, and a value for a range is a mean over photon energy.", "The lowest plasmon is taken as the first energy at which ε₁ rises through zero with an ε₂ under 2, or under 5 if that zero is sharp. The strongest peak of energy loss can lie far higher. Over 8 eV ε₁ often grazes zero, so the plasmon can be many eV wide, and another zero could have counted. Its energy hasn't been tested against measurement."], "structure": {"cell": {"a": 9.675, "c": 4.468}, "sites": [["Sr", "1a", 0, 0, 0], ["Sr", "3k", 0.2026, 0.7974, 0.5], ["Mo", "3j", 0.7593, 0.2407, 0], ["Mo", "3k", 0.5755, 0.4245, 0.5], ["As", "3j", 0.4802, 0.5198, 0], ["As", "3k", 0.8536, 0.1464, 0.5]], "relaxed_in": "r²SCAN", "starting_structure": "a guess, made by putting other elements into another crystal's structure, and relaxing or resizing it with learned potentials"}, "values": {"unscreened_plasma_energy_of_free_electrons_eV": 1.78, "least_unscreened_plasma_energy_over_polarisations_eV": 0.91, "polarisation_of_plasmon_and_onset": "along c", "lowest_plasmon_eV": 13.84, "interband_onset_eV": 0.59, "reflectance_percent": {"450 nm": 44, "550 nm": 44, "633 nm": 44, "650 nm": 45}, "permittivity_at_633_nm": {"ε1": 15, "ε2": 15}, "interband_ε2": {"0.5 eV": 6.4, "0.75 eV": 4.7, "1 eV": 7.6, "1.25 eV": 7.8, "1.5 eV": 8.6, "2 eV": 15, "3 eV": 15, "5 eV": 12}, "colour_CIELAB": {"L*": 72, "a*": 0, "b*": 1, "C*": 1}, "sunlight_absorbed_by_an_opaque_piece_percent": 58, "daylight_through_a_10_nm_film_percent": 27, "width_of_hyperbolic_range_eV": 0.23, "absorption_of_a_small_sphere_in_water_um2_per_um3": {"400 to 700 nm": 8.5, "700 to 1350 nm": 2.5}, "mean_interband_ε2_from_800_to_2500_nm": 6.8}, "ground_state": {"method": "r²SCAN", "program": "dft", "energy_above_hull_meV_per_atom": 0, "magnetic_order": "none"}, "notes_on_the_results": {"notes": ["The free electrons' plasma energy is 1.78 eV (0.9 across c and 2.8 along c). The plasmon is given for light polarised along c, where the crystal conducts best. That polarisation's ε₁ first rises through zero at 0.60 eV, but with an ε₂ of 4.6 that is too damped to count as a plasmon. With such a loss a zero counts only if its width is under a fifth of its energy, and this one's width is 0.12 eV, which depends on the assumed damping. The lowest zero that is sharp, or has little loss, is the plasmon at 13.84 eV.", "Up to 8 eV, the mean ε₂ of the transitions between bands has a local peak of 17 at 3.2 eV. For light polarised along c, the ε₂ of the transitions between bands first reaches 1 at 0.59 eV. A clear window, in which it stays under 1 just above the plasmon, is looked for only where the plasmon lies under 5 eV.", "At 633 nm, depending on the polarisation, it reflects 43% across c and 48% along c, a contrast of 5 points.", "Between 0.5 and 5 eV, a small sphere of it in water absorbs with its most prominent peak at 0.57 eV, where its cross-section for each volume is 4.7 μm² per μm³ and ε is −2.7 + 5.0i for the polarisation that absorbs most. By 5 eV that cross-section has risen further, to 43. The sphere's plasmon needs ε₁ near −3.5 and a small ε₂.", "From 0.3 eV, the lowest energy that is looked at, to 0.53 eV the crystal is hyperbolic: ε₁ is negative for one polarisation and positive for another, and in both larger in size than ε₂. The loss matters least at 0.30 eV, where ε is 19 + 13i across c and −60 + 27i along c. Its upper end is set by the negative ε₁, and just beyond it ε is −5.5 + 5.5i along c."]}, "run_times": {"this_property": ["r²SCAN single point with independent-particle optics (16 atoms, 250 k-points, 260 bands, k·p interpolation between the k-points): 9.4 min on 4 vCPUs (Intel Xeon)."]}}